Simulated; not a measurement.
{"series": "Responses to fields and strains: ZrO2 with 4 X on cation sites, in a cell of 32 formula units, as a (111) film at -2% strain", "what_changes": "the element X", "about": "These values are gathered from the members' own records, and the series may have further members that aren't given here. A pair of members is compared in the methods that have both. The methods disagree on it if two put it in opposite orders, each by more than any stated margin, and it's otherwise too close to tell if one is within that margin. Signs are counted likewise. A percentage is null where the mean size is within the margin. Agreement between methods doesn't show that they're right.", "quantities": [{"quantity": "the polar phase's static permittivity normal to the film", "methods_and_checks": ["DFT, for one domain at 0 K, from structures that the learned potential PET-MAD proposed. Each functional has its own relaxations. Against measurements, the static permittivity of stress-free cells in r²SCAN+rVV10 had errors of −31 to +145% (8 values) in HfO2 and its alloys and −11 to +27% (6 values) in ZrO2 and its alloys."], "members": [{"member": "Ce", "r²SCAN+rVV10": 28.4, "r²SCAN": 29.5, "PBEsol": 30.1, "LDA": 28.7}, {"member": "Ti", "r²SCAN+rVV10": 28.8, "r²SCAN": 30.1, "PBEsol": 30.2, "LDA": 27.8}], "agreement": {"margin": 0.3, "all methods": {"on_each_member's_sign": {"agree": 2, "disagree": 0}, "on_each_pair's_order": {"agree": 0, "disagree": 1}}, "r²SCAN against r²SCAN+rVV10": {"on_each_member's_sign": {"agree": 2, "disagree": 0}, "on_each_pair's_order": {"agree": 1, "disagree": 0}, "mean_difference": 1.2, "mean_absolute_difference_as_percent_of_the_mean_size": 4.2, "mean_absolute_difference_in_changes_between_members_as_percent_of_their_mean_size": 50.0}, "PBEsol against r²SCAN+rVV10": {"on_each_member's_sign": {"agree": 2, "disagree": 0}, "on_each_pair's_order": {"agree": 0, "disagree": 0, "too_close_to_tell": 1}, "mean_difference": 1.55, "mean_absolute_difference_as_percent_of_the_mean_size": 5.4, "mean_absolute_difference_in_changes_between_members_as_percent_of_their_mean_size": 75.0}, "LDA against r²SCAN+rVV10": {"on_each_member's_sign": {"agree": 2, "disagree": 0}, "on_each_pair's_order": {"agree": 0, "disagree": 1}, "mean_difference": -0.35, "mean_absolute_difference_as_percent_of_the_mean_size": 2.3, "mean_absolute_difference_in_changes_between_members_as_percent_of_their_mean_size": 325.0}}}, {"quantity": "the polar phase's e33, in C/m²", "methods_and_checks": ["DFT, for one domain at 0 K, from structures that the learned potential PET-MAD proposed. Each functional has its own relaxations. Signs are for an axis along the polarisation, as counted from the fluorite structure. This quantity wasn't checked against measurements in HfO2 or ZrO2."], "members": [{"member": "Ce", "r²SCAN+rVV10": -2.42, "r²SCAN": -2.05, "PBEsol": -2.25, "LDA": -2.88}, {"member": "Ti", "r²SCAN+rVV10": -2.43, "r²SCAN": -2.49, "PBEsol": -2.22, "LDA": -2.47}], "agreement": {"margin": 0.015, "all methods": {"on_each_member's_sign": {"agree": 2, "disagree": 0}, "on_each_pair's_order": {"agree": 0, "disagree": 1}}, "r²SCAN against r²SCAN+rVV10": {"on_each_member's_sign": {"agree": 2, "disagree": 0}, "on_each_pair's_order": {"agree": 0, "disagree": 0, "too_close_to_tell": 1}, "mean_difference": 0.155, "mean_absolute_difference_as_percent_of_the_mean_size": 8.9, "mean_absolute_difference_in_changes_between_members_as_percent_of_their_mean_size": null}, "PBEsol against r²SCAN+rVV10": {"on_each_member's_sign": {"agree": 2, "disagree": 0}, "on_each_pair's_order": {"agree": 0, "disagree": 0, "too_close_to_tell": 1}, "mean_difference": 0.19, "mean_absolute_difference_as_percent_of_the_mean_size": 7.8, "mean_absolute_difference_in_changes_between_members_as_percent_of_their_mean_size": null}, "LDA against r²SCAN+rVV10": {"on_each_member's_sign": {"agree": 2, "disagree": 0}, "on_each_pair's_order": {"agree": 0, "disagree": 0, "too_close_to_tell": 1}, "mean_difference": -0.25, "mean_absolute_difference_as_percent_of_the_mean_size": 10.3, "mean_absolute_difference_in_changes_between_members_as_percent_of_their_mean_size": null}}}, {"quantity": "the polar phase's d33 with its plane clamped, in pm/V", "methods_and_checks": ["DFT, for one domain at 0 K, from structures that the learned potential PET-MAD proposed. Each functional has its own relaxations. Signs are for an axis along the polarisation, as counted from the fluorite structure. This quantity wasn't checked against measurements in HfO2 or ZrO2."], "members": [{"member": "Ce", "r²SCAN+rVV10": -4.89, "r²SCAN": -5.51, "PBEsol": -4.74, "LDA": -4.54}, {"member": "Ti", "r²SCAN+rVV10": -3.93, "r²SCAN": -5.62, "PBEsol": -3.55, "LDA": -2.83}], "agreement": {"margin": 0.05, "all methods": {"on_each_member's_sign": {"agree": 2, "disagree": 0}, "on_each_pair's_order": {"agree": 0, "disagree": 1}}, "r²SCAN against r²SCAN+rVV10": {"on_each_member's_sign": {"agree": 2, "disagree": 0}, "on_each_pair's_order": {"agree": 0, "disagree": 1}, "mean_difference": -1.16, "mean_absolute_difference_as_percent_of_the_mean_size": 26.2, "mean_absolute_difference_in_changes_between_members_as_percent_of_their_mean_size": 111.5}, "PBEsol against r²SCAN+rVV10": {"on_each_member's_sign": {"agree": 2, "disagree": 0}, "on_each_pair's_order": {"agree": 1, "disagree": 0}, "mean_difference": 0.265, "mean_absolute_difference_as_percent_of_the_mean_size": 6.0, "mean_absolute_difference_in_changes_between_members_as_percent_of_their_mean_size": 24.0}, "LDA against r²SCAN+rVV10": {"on_each_member's_sign": {"agree": 2, "disagree": 0}, "on_each_pair's_order": {"agree": 1, "disagree": 0}, "mean_difference": 0.725, "mean_absolute_difference_as_percent_of_the_mean_size": 16.4, "mean_absolute_difference_in_changes_between_members_as_percent_of_their_mean_size": 78.1}}}, {"quantity": "the tetragonal phase's static permittivity normal to the film, with its fourfold axis at about 55° to the film's normal", "methods_and_checks": ["DFT, for one domain at 0 K, from structures that the learned potential PET-MAD proposed. Each functional has its own relaxations. Against measurements, the static permittivity of stress-free cells in r²SCAN+rVV10 had errors of −31 to +145% (8 values) in HfO2 and its alloys and −11 to +27% (6 values) in ZrO2 and its alloys."], "members": [{"member": "Ce", "r²SCAN+rVV10": 59.5, "r²SCAN": 64.5, "PBEsol": 62.8, "LDA": 44.5}, {"member": "Ti", "note": "In every method the tetragonal cell has distorted with the cell's own period, and only 61 to 75% of the Hf and Zr that could have eight bonds keep them. That can halve its permittivity.", "r²SCAN+rVV10": 49.7, "r²SCAN": 57.6, "PBEsol": 52.7, "LDA": 41.5}], "agreement": {"margin": 0.4, "all methods": {"on_each_member's_sign": {"agree": 2, "disagree": 0}, "on_each_pair's_order": {"agree": 1, "disagree": 0}}, "r²SCAN against r²SCAN+rVV10": {"on_each_member's_sign": {"agree": 2, "disagree": 0}, "on_each_pair's_order": {"agree": 1, "disagree": 0}, "mean_difference": 6.45, "mean_absolute_difference_as_percent_of_the_mean_size": 11.8, "mean_absolute_difference_in_changes_between_members_as_percent_of_their_mean_size": 29.6}, "PBEsol against r²SCAN+rVV10": {"on_each_member's_sign": {"agree": 2, "disagree": 0}, "on_each_pair's_order": {"agree": 1, "disagree": 0}, "mean_difference": 3.15, "mean_absolute_difference_as_percent_of_the_mean_size": 5.8, "mean_absolute_difference_in_changes_between_members_as_percent_of_their_mean_size": 3.1}, "LDA against r²SCAN+rVV10": {"on_each_member's_sign": {"agree": 2, "disagree": 0}, "on_each_pair's_order": {"agree": 1, "disagree": 0}, "mean_difference": -11.6, "mean_absolute_difference_as_percent_of_the_mean_size": 21.2, "mean_absolute_difference_in_changes_between_members_as_percent_of_their_mean_size": 69.4}}}]}